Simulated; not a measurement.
{"formula": "BaAcBS4", "space_group": "P2_1/m", "property": "electric field gradients and quadrupole couplings", "method": {"name": "r²SCAN", "program": "dft", "known_error": "In our tests on 74 crystals, 83 quadrupole couplings of various elements lay typically 10% from the measured ones, and within 25% four times in five, though small ones can be far off."}, "notes": ["The gradients are for atoms at rest. Vzz is the tensor's principal value of largest size. A coupling is the size of eQVzz/h, for the isotope's tabulated quadrupole moment Q (Stone, IAEA, INDC(NDS)-0833, 2021). A site's number counts its element's sites in the structure's order.", "We haven't compared a gradient at Ac with measurement, so the known error doesn't cover it.", "The values leave out spin–orbit coupling.", "The remaining notes are on the crystal's structure and ground state.", "The gap in r²SCAN is typically 20 to 30% too narrow, by our tests."], "caution": "Some of these results are doubtful; see the notes after them.", "values": {"sites": {"Ba": {"Vzz_1e21_V_per_m2": 6.48, "asymmetry": 0.38, "isotope": "137Ba", "quadrupole_coupling_size_MHz": 37.0, "highest_NQR_line_MHz": 18.9}, "Ac": {"Vzz_1e21_V_per_m2": -18.7, "asymmetry": 0.54}, "B": {"Vzz_1e21_V_per_m2": 0.41, "asymmetry": 0.89, "Vzz_axis": "towards a neighbouring S", "isotope": "11B", "quadrupole_coupling_size_MHz": 0.406, "highest_NQR_line_MHz": 0.228}, "S1": {"Vzz_1e21_V_per_m2": 9.05, "asymmetry": 0.03, "isotope": "33S", "quadrupole_coupling_size_MHz": 15.2, "highest_NQR_line_MHz": 7.59}, "S2": {"Vzz_1e21_V_per_m2": 10.5, "asymmetry": 0.17, "isotope": "33S", "quadrupole_coupling_size_MHz": 17.6, "highest_NQR_line_MHz": 8.82}, "S3": {"Vzz_1e21_V_per_m2": 8.71, "asymmetry": 0.07, "isotope": "33S", "quadrupole_coupling_size_MHz": 14.6, "highest_NQR_line_MHz": 7.31}}}, "structure": {"cell": {"a": 6.27, "b": 6.53, "c": 8.736, "beta": 108.28}, "sites": [["Ba", "2e", 0.203, 0.25, 0.4242], ["Ac", "2e", 0.2798, 0.25, 0.9561], ["B", "2e", 0.6933, 0.25, 0.7912], ["S", "2e", 0.8425, 0.25, 0.0316], ["S", "2e", 0.8933, 0.25, 0.6594], ["S", "4f", 0.496, 0.5102, 0.2562]], "relaxed_in": "r²SCAN", "starting_structure": "a calculated one from the Alexandria database"}, "ground_state": {"method": "r²SCAN", "program": "dft", "energy_above_hull_meV_per_atom": 9, "magnetic_order": "none"}, "notes_on_the_results": {"notes": ["By Löwdin's projections, B's p orbital along the axis of Vzz holds 0.74 electrons, and the two across it 0.77 each on average. These counts move charge from anions to cations, so they compare only between sites with like neighbours, and to about 0.03 electron. In our tests an imbalance of under 0.2 electron followed the gradient poorly.", "Where the asymmetry is near 1, Vzz's sign and axis say little."]}, "run_times": {"this_property": ["r²SCAN single point with electric field gradients (14 atoms, 120 k-points): 12 s on 16 vCPUs (Intel Xeon).", "r²SCAN single point (14 atoms, 120 k-points): 17 s on 16 vCPUs (Intel Xeon).", "Together these used 7.7 vCPU-minutes."]}}